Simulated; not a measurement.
{"formula": "Sr5Ga6O14", "space_group": "P2_1/c", "property": "surface energy and band edges", "of": {"face": "(1 0 1)", "termination": "half a plane of O, with half a plane of O at 0.51 Å and O at 0.74 Å beneath it as cut"}, "method": {"name": "r²SCAN on a slab, with HSE06 for the band edges that are marked so", "program": "dft", "known_error": "In our tests on ten faces, ionisation energies were on average 0.4 eV off in HSE06 and 0.8 in r²SCAN, and up to 1.1 and 1.7 too low (MgO), and seven faces' affinities 0.3 and 0.4 eV off on average, and up to 0.9 and 1.2; the surface energy is untested."}, "notes": ["The band edges are the crystal's own, and leave out the face's states in the gap.", "The cut isn't flat, but goes round some atoms.", "The cut breaks 12.3 Sr–O (2.46 to 2.94 Å) and 3.5 Ga–O (1.83 to 1.89 Å) bonds per nm², for the two new faces together.", "The slab is bare and stoichiometric. A learned potential (PET-OMat) chose its cut and starting positions, from which r²SCAN relaxed it, with its middle held. A reconstruction may have been missed.", "The remaining notes are on the crystal's structure and ground state.", "The measured crystal that matches it was made under high pressure, and may be only metastable at normal pressure.", "The gap in r²SCAN is typically 20 to 30% too narrow, by our tests."], "caution": "Some of these results are doubtful; see the notes after them.", "values": {"surface_energy_J_per_m2": 0.97, "ionisation_energy_eV": 6.03, "electron_affinity_eV": 2.33, "ionisation_energy_hse06_eV": 6.77, "electron_affinity_hse06_eV": 2.01, "gap_at_face_eV": 3.21, "filled_surface_states_above_valence_top_eV": 0.33, "empty_surface_states_below_conduction_bottom_eV": 0.15, "tensile_surface_stress_averaged_over_directions_N_per_m": 0.1, "outer_atoms_move_out_from_slab_middle_A": {"O": -0.38}}, "structure": {"cell": {"a": 8.156, "b": 8.191, "c": 10.894, "beta": 92.33}, "sites": [["Sr", "2a", 0, 0, 0], ["Sr", "4e", 0.1593, 0.09, 0.469], ["Sr", "4e", 0.4083, 0.7477, 0.0026], ["Ga", "4e", 0.1043, 0.7287, 0.7394], ["Ga", "4e", 0.2688, 0.0862, 0.753], ["Ga", "4e", 0.3867, 0.0598, 0.2122], ["O", "4e", 0.1015, 0.1816, 0.8377], ["O", "4e", 0.1058, 0.7208, 0.9056], ["O", "4e", 0.1633, 0.5774, 0.1618], ["O", "4e", 0.228, 0.5819, 0.6515], ["O", "4e", 0.3369, 0.2381, 0.6387], ["O", "4e", 0.4133, 0.0586, 0.3771], ["O", "4e", 0.4243, 0.0104, 0.8654]], "relaxed_in": "r²SCAN", "starting_structure": "a measured one from the Crystallography Open Database", "slab": {"atoms": 150, "thickness_A": 19.2, "surface_cell": {"a": 8.19, "b": 13.87, "gamma": 90.0}}}, "ground_state": {"method": "r²SCAN", "program": "dft", "energy_above_hull_meV_per_atom": 4, "magnetic_order": "none"}, "notes_on_the_results": {"notes": ["Relaxing forms new Ga–O bonds of 1.90 Å in place of severed ones.", "It moves O atoms by up to 1.4 Å, so the values are of a face that has rearranged, and may no longer end as it was cut."]}, "run_times": {"this_property": ["The learned potential PET-OMat, first guess at the structure, which DFT may not use (50 atoms): 13 s on 4 vCPUs (AMD EPYC).", "The learned potential PET-OMat, screening and relaxations of candidate slabs, 4 runs: from 2.7 min (at most 128 atoms, 1 face) to 11 min (at most 128 atoms, 8 faces) on 16 vCPUs (AMD EPYC), summing to 29 min.", "r²SCAN relaxation in a fixed cell, 6 runs (cell with vacuum): from 43 s (100 atoms, 2 k-points, 6 steps) to 2.7 min (150 atoms, 4 k-points, 6 steps) on 16 vCPUs (AMD EPYC), summing to 9.8 min.", "r²SCAN single point, 12 runs: from 11 s (50 atoms, 24 k-points) to 2.5 min (150 atoms, 6 k-points, cell with vacuum) on 16 vCPUs (AMD EPYC), summing to 12 min.", "r²SCAN single point with band energies, 4 runs: from 10 s (50 atoms, 12 k-points, bands at 1 k-point) to 5.9 min (150 atoms, 6 k-points, bands at 17 k-points, cell with vacuum) on 16 vCPUs (AMD EPYC), summing to 17 min.", "r²SCAN single point with band energies (50 atoms, 8 k-points, bands at 1 k-point): 22 s on 4 vCPUs (AMD EPYC).", "HSE06 single point with band energies (50 atoms, 8 k-points, bands at 1 k-point): 28 s on 32 vCPUs (AMD EPYC).", "HSE06 single point, 3 runs (100 atoms, cell with vacuum): from 43 min to 85 min (both of those: 2 k-points) on 32 vCPUs, summing to 2.9 h.", "Together these used 110 vCPU-hours.", "These runs were for 3 cuts of its faces together."]}}